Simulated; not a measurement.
{"formula": "CaGe4O9", "space_group": "C2", "property": "spontaneous polarisation and its reversal", "method": {"name": "r²SCAN, by the Berry phase along a path from a relaxed non-polar structure, at 0 K", "program": "The DFT code, with our own scripts for that structure, the path, the branch and the barrier", "known_error": "The error of these figures isn't known, since our tests against measurement counted no such run."}, "notes": ["References were sought only in the crystal's primitive cell. An antipolar order that needs a larger cell wasn't tried, and could lie far lower, even below the crystal.", "The search can miss a real ferroelectric, as in our tests it did NaNO₂, which reverses by turning its groups.", "The remaining notes are on the crystal's structure and ground state.", "The gap in r²SCAN is typically 20 to 30% too narrow, by our tests."], "caution": "Some of these results are doubtful; see the notes after them.", "structure": {"cell": {"a": 7.208, "b": 11.119, "c": 4.715, "beta": 116.13}, "sites": [["Ca", "2a", 0, 0, 0], ["Ge", "2a", 0, 0.6865, 0], ["Ge", "2b", 0, 0.5105, 0.5], ["Ge", "4c", 0.2249, 0.286, 0.3173], ["O", "2a", 0, 0.2295, 0], ["O", "4c", 0.1051, 0.8168, 0.8467], ["O", "4c", 0.1441, 0.5718, 0.8755], ["O", "4c", 0.2017, 0.4211, 0.4918], ["O", "4c", 0.2218, 0.6731, 0.4023]], "relaxed_in": "r²SCAN", "starting_structure": "a calculated one from the Open Quantum Materials Database"}, "values": {"spontaneous_polarisation_μC_per_cm2": null, "switching_barrier_upper_bound_meV_per_atom": null, "polar_well_depth_upper_bound_meV_per_atom": null, "ideal_switching_field_upper_bound_MV_per_cm": null}, "ground_state": {"method": "r²SCAN", "program": "dft", "energy_above_hull_meV_per_atom": 27, "magnetic_order": "none"}, "notes_on_the_results": {"notes": ["This run failed a check, so its figures are only in these notes, as calculated, and aren't given as values. The route that was found is so long and so high that it says little of the crystal's own polarisation.", "The polarisation came out as 36.5 μC/cm², along −b. The polarisation is the change from the reference, a non-polar structure halfway to the reversed crystal, on the one branch that the Berry phase follows over 10 points of a path from there to the crystal, which are interpolated and not relaxed. It is the charge that this route carries, and one that moves other atoms, or turns whole molecules, can give another size or the opposite sign.", "Relaxed with its symmetry held, the reference has space group P-1, and came out 330 meV per atom above the crystal.", "With its own axes and origin, it has a = 4.418 Å, b = 5.867 Å, c = 7.065 Å, alpha = 110.86°, beta = 99.48° and gamma = 105.04°, with Ca at 1a (0, 0, 0), Ge at 1e (0.5, 0.5, 0), Ge at 1h (0.5, 0.5, 0.5), Ge at 2i (0.2504, 0.7698, 0.309), O at 1g (0, 0.5, 0.5), O at 2i (0.1395, 0.2342, 0.7815), O at 2i (0.3242, 0.4349, 0.2185), O at 2i (0.3389, 0.7656, 0.0632) and O at 2i (0.4309, 0.1563, 0.4532).", "From the reference to the crystal, the crystal's sites move along the polarisation by Ca +0.24, Ge1 +0.73, Ge2 +0.12, Ge3 −0.05, O1 +0.21, O2 +0.19, O3 +0.04, O4 −0.31 and O5 −0.03 Å, measured from the mean of the O atoms. The largest shift in any direction is 1.84 Å, of Ge.", "Barrier to reversal: at most 570 meV per atom, at 43% of the way from the crystal to the reference. The points between the two are interpolated and not relaxed, so the hump may be far smaller or absent on a better path, and another route could be easier. Without the hump, the barrier would be the reference's own height.", "Ideal switching field: at most 916 MV/cm, from the path's steepest slope of the energy against the polarisation, with the whole crystal turning over at once. Real crystals switch at far lower fields, by moving the walls between domains, if they don't break down first.", "The path has a gap at every point that was calculated, and the reference's is 1.65 eV.", "The search found only far references, which take a large shear, or a shift of over 1.2 Å for some atom or 0.56 Å as a root mean square. A real crystal may well not switch by so long a route.", "A path with a barrier of over 300 meV per atom doesn't show that a field could reverse the crystal."]}, "run_times": {"this_property": ["The learned potential PET-OMat, screening of polarisation-switching paths (14 atoms, 2 paths): 28 s on 4 vCPUs (AMD EPYC).", "r²SCAN relaxation, 5 runs (14 atoms): from 7 s (60 k-points, 2 steps) to 20 s (80 k-points, 19 steps) on 16 vCPUs (AMD EPYC), summing to 67 s.", "r²SCAN single point (14 atoms, 270 k-points): 11 s on 16 vCPUs (AMD EPYC).", "r²SCAN single point with band energies (14 atoms, 60 k-points, bands at 227 k-points): 12 s on 16 vCPUs (AMD EPYC).", "r²SCAN single point with band energies (14 atoms, 60 k-points, bands at 14 k-points): 11 s on 4 vCPUs (AMD EPYC).", "r²SCAN single point with Berry-phase polarisation, 10 runs (14 atoms, 288 k-points): 36 to 51 s each on 16 vCPUs (AMD EPYC), summing to 7.1 min.", "Together these used 2.3 vCPU-hours."]}}